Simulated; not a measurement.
{"formula": "CaCoIrSi2", "space_group": "I-4m2", "property": "phonon-limited electrical resistivity", "method": {"name": "Harmonic phonons and their coupling to the electrons by linear response in r²SCAN, without spin–orbit coupling, and then the Boltzmann equation, whose result our own script scales to the converged plasma energy", "program": "dft", "known_error": "In our tests it gave 0.35 to 1.6 times the measured resistivities of 37 compounds, and typically 0.85 times."}, "notes": ["Co and Ir are ordered here on sites with like surroundings, over which a real sample may mix them at random. The resistivity is the ordered model's. Scattering by disorder is left out, and can far outweigh the phonons', so the disordered alloy's may be many times higher.", "The mesh of phonons stands for a supercell 11 Å wide. The electrons' smearing of 0.4 eV, with which the phonons were calculated, can hide a weak charge-density wave. For the sums over the Fermi surface, the phonons and their coupling were interpolated onto a much denser mesh.", "The resistivity that is given without an axis is the inverse of the conductivity's mean over directions, the mean free path is a mean too, and the plasma energy a root mean square.", "Spin–orbit coupling is left out, which may matter with Ir.", "In our tests on 20 superconductors, λ in r²SCAN was typically 1.5 times the value inferred from experiment."], "caution": "Some of these results are doubtful; see the notes after them.", "structure": {"cell": {"a": 3.979, "c": 9.986}, "sites": [["Ca", "2a", 0, 0, 0], ["Co", "2c", 0, 0.5, 0.25], ["Ir", "2d", 0, 0.5, 0.75], ["Si", "4e", 0, 0, 0.3717]], "relaxed_in": "r²SCAN", "starting_structure": "a calculated one from the Open Quantum Materials Database"}, "values": {"resistivity_300K_microohm_cm": 12, "resistivity_by_axis_300K_microohm_cm": {"a": 14, "c": 8.8}, "resistivity_rise_300K_percent_per_K": 0.4, "resistivity_77K_microohm_cm": 1.3, "resistivity_of_8nm_wire_along_best_of_three_axes_300K_microohm_cm": 23, "current_weighted_mean_free_path_300K_nm": 15, "drude_lifetime_300K_fs": 22, "electronic_thermal_conductivity_by_wiedemann_franz_300K_W_per_m_K": 62, "plasma_energy_eV": 4.3, "plasma_energy_by_axis_eV": {"a": 3.9, "c": 5.0}, "root_mean_square_fermi_speed_1e6_m_per_s": 0.62, "states_of_both_spins_at_fermi_level_per_eV_per_atom": 0.29, "electron_phonon_coupling_lambda": 0.2, "transport_electron_phonon_coupling": 0.2, "phonon_energy_below_which_half_of_the_transport_coupling_lies_meV": 24, "phonon_energy_below_which_half_of_the_resistivity_at_77K_lies_meV": 16}, "ground_state": {"method": "r²SCAN", "program": "dft", "energy_above_hull_meV_per_atom": 0, "magnetic_order": "none"}, "notes_on_the_results": {"notes": ["In μΩ cm, the resistivity is 1207 times the transport coupling, λ_tr, over the square of the plasma energy in eV, times 0.90 for how fully 300 K excites the phonons, and times 0.99 for the rest: the current favours the states that scatter least, and the bands change within kT of the Fermi level. The rise with temperature and the value at 77 K are by Ziman's formula, which at 77 K lay 10 to 80% above the full Boltzmann equation in our tests.", "The wire is a square one along c, the best of three directions at right angles, whose walls scatter every electron diffusely. Wires in other directions may differ: in our two tests on cubic metals, they gave up to 7% more in NiAl, and about twice as much in ReO₃.", "The mean free path isn't scaled to the converged plasma energy, and its convergence with the mesh for the Fermi surface wasn't checked. With an eighth of the points on the mesh for the Fermi surface, the resistivity comes out 1% lower, and the wire's differs by 1%. The full mesh's density of states is within 3% of the converged one. The phonons' own mesh wasn't refined. At q = (0.5, 0, 0.5) in the reciprocal axes of the cell that is given, where a distortion would double the primitive cell, the phonons are merely interpolated, so an instability there could be missed."]}, "run_times": {"this_property": ["r²SCAN single point, 2 runs (5 atoms): 7 s (128 k-points) and 33 s (1,125 k-points) on 4 vCPUs (Intel Xeon).", "r²SCAN relaxation (5 atoms, 512 k-points, 3 steps): 8 s on 4 vCPUs (Intel Xeon).", "r²SCAN DFPT electron–phonon coupling with its ground state, Boltzmann resistivity and Eliashberg equations (5 atoms, 432 k-points, 16-point q-mesh, 8,192-point fine k- and q-mesh): 29 min on 16 vCPUs (AMD EPYC).", "Together these used 7.7 vCPU-hours."]}}